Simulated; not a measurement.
{"formula": "PdSc6Se3S2", "space_group": "C2/m", "property": "electric field gradients and quadrupole couplings", "method": {"name": "r²SCAN", "program": "dft", "known_error": "In our tests on 74 crystals, 83 quadrupole couplings of various elements lay typically 10% from the measured ones, and within 25% four times in five, though small ones can be far off."}, "notes": ["The gradients are for atoms at rest. Vzz is the tensor's principal value of largest size. A coupling is the size of eQVzz/h, for the isotope's tabulated quadrupole moment Q (Stone, IAEA, INDC(NDS)-0833, 2021). A site's number counts its element's sites in the structure's order."], "caution": "Some of these results are doubtful; see the notes after them.", "values": {"sites": {"Pd": {"Vzz_1e21_V_per_m2": null}, "Sc1": {"Vzz_1e21_V_per_m2": -2.42, "asymmetry": 0.17, "Vzz_axis": "along its bonds to Pd and Se", "isotope": "45Sc", "quadrupole_coupling_size_MHz": 12.9, "highest_NQR_line_MHz": 2.76}, "Sc2": {"Vzz_1e21_V_per_m2": -0.22, "asymmetry": 0.92, "Vzz_axis": "along c", "isotope": "45Sc", "quadrupole_coupling_size_MHz": 1.16, "highest_NQR_line_MHz": 0.227}, "Sc3": {"Vzz_1e21_V_per_m2": 1.47, "asymmetry": 0.57, "Vzz_axis": "along its bonds to S and Se", "isotope": "45Sc", "quadrupole_coupling_size_MHz": 7.83, "highest_NQR_line_MHz": 1.62}, "Se1": {"Vzz_1e21_V_per_m2": 2.73, "asymmetry": 0.21}, "Se2": {"Vzz_1e21_V_per_m2": 2.18, "asymmetry": 0.19}, "S": {"Vzz_1e21_V_per_m2": -0.24, "asymmetry": 0.22, "isotope": "33S", "quadrupole_coupling_size_MHz": 0.397, "highest_NQR_line_MHz": 0.2}}}, "structure": {"cell": {"a": 16.65, "b": 3.75, "c": 7.695, "beta": 103.34}, "sites": [["Pd", "2a", 0, 0, 0], ["Sc", "4i", 0.1661, 0, 0.0993], ["Sc", "4i", 0.1719, 0, 0.5717], ["Sc", "4i", 0.4956, 0, 0.7578], ["Se", "2c", 0, 0, 0.5], ["Se", "4i", 0.3326, 0, 0.1679], ["S", "4i", 0.3318, 0, 0.6635]], "relaxed_in": "r²SCAN", "starting_structure": "a calculated one from the Alexandria database"}, "ground_state": {"method": "r²SCAN", "program": "dft", "energy_above_hull_meV_per_atom": 75, "magnetic_order": "none"}, "notes_on_the_results": {"notes": ["In 10²¹ V/m², Vzz comes out as −9.13 (asymmetry 0.10) at Pd. That isn't given as a value, since it's what is left of large parts that cancel, on which our codes have disagreed.", "At Se1, Se2 and S, a coarser mesh of k-points may change the gradient by up to a quarter, or by 0.04 × 10²¹ V/m² where it is small.", "Where the asymmetry is near 1, Vzz's sign and axis say little."]}, "run_times": {"this_property": ["r²SCAN single point with electric field gradients, 2 runs (12 atoms): 19 s (972 k-points) and 19 s (450 k-points) on 16 vCPUs (AMD EPYC)."]}}